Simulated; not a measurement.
{"title": "Selective deposition: H₂ [hydrogen] on what Mo(NtBu)₂(NMe₂)₂ [bis(tert-butylimido)bis(dimethylamido)molybdenum] leaves on amorphous Si₃N₄ with 4.3 NH₂ and 4.3 NH per nm²", "notation": "A star marks what is bound to the surface. NtBu is tert-butylimido and NMe₂ is dimethylamido. Where an atom is called the face's, it may be the fragment's.", "series": [{"series": "Selective deposition: H₂ [hydrogen] on what Mo(NtBu)₂(NMe₂)₂ [bis(tert-butylimido)bis(dimethylamido)molybdenum] leaves on each surface", "what_changes": "the surface"}, {"series": "Selective deposition: H₂ [hydrogen] on what each precursor leaves on amorphous Si₃N₄ with 4.3 NH₂ and 4.3 NH per nm²", "what_changes": "the precursor"}, {"series": "Selective deposition: each co-reactant on what Mo(NtBu)₂(NMe₂)₂ [bis(tert-butylimido)bis(dimethylamido)molybdenum] leaves on amorphous Si₃N₄ with 4.3 NH₂ and 4.3 NH per nm²", "what_changes": "the co-reactant"}], "method": {"slab": "The slab was cut from a glass that learned NEP potentials quenched from the melt, and that r²SCAN+rVV10 relaxed to zero stress. Its lower part is held, and the cut bonds there are capped with H. The learned PET-MAD-S 1.6 annealed both the glass and the slab's top, and r²SCAN+rVV10 then chose among several forms. The cell holds 2 copies of that patch, and the counts and areas in its description are for one. It carries the product of the fastest first reaction that was found, N–H* + Mo(NtBu)₂(NMe₂)₂ → N–Mo(NtBu)₂(NMe₂)* + HNMe₂. For this record DFT relaxed all but the 78 held atoms of the slab's 247 (MoSi₆₂C₁₀H₇₉N₉₅), in a periodic cell of 14.85 by 15.68 Å at 91° (2.33 nm²) that is 27.5 Å high.", "dft": "Plane-wave PAW DFT, with a cutoff of 510 eV (around which the plane waves fade out), the Γ point alone, Gaussian smearing of 0.01 eV and a dipole correction. Each gas is one molecule in a box, at the same cutoff. Structures were converged on r²SCAN+rVV10's own forces, to 0.03 eV/Å unless a doubt says otherwise, by our optimiser, in which a learned potential only chooses the next point. Each energy is then a single point with a search for lower electronic states, magnetic ones included. The values in HSE06-D3(BJ), optB88-vdW, rev-vdW-DF2 and ωB97M-V are such single points on r²SCAN+rVV10's structures, and not those methods' own minima or saddles.", "search_for_poses": "The bound state is the lowest unreacted one that the searches for reactions met, so only places near the reacting sites were tried.", "search_for_reactions": "The sorts of reaction were chosen by rule, from the molecule's groups and the face's sites. Each was searched with the potential PET-MAD (PET-MAD-S 1.6, learned from r²SCAN without spin), with D3(BJ) added, from many docked starts at a few sites of each kind, by climbing from half-made bonds and by driving them. A second search with a learned potential proposed further paths. DFT followed the likeliest paths of the likeliest sorts, going by their tops and by how firmly their products are held. A product is its own path's, and a lower one may lie at another site. A saddle has a negative curvature in DFT, and was followed down on both sides. No barrier was searched for between the gas, the bound state and a path's own start. A lower path, or another reaction altogether, may exist.", "warnings": "The optimiser's points go through the program's interface for dynamics, which can warn of a trajectory's energy whenever the search jumps to an unrelated structure. A real change of electronic state at a given structure shows against its single point, and is then listed as a doubt.", "states": "All of these are r²SCAN+rVV10's, unless a key names another method. An atom's number is its place in the cell, and a bonded neighbour is any atom within about 1.3 times the sum of the covalent radii, which at a saddle can be a mere contact. Energies count from the surface before the step, with any arriving gas far away. An imaginary wavenumber is from DFT's curvature along a direction that the optimiser's model gave, so its size is a lower limit. A slab's gap and edges are those of the whole thin slab at its k-points, surface states and underside included, so they aren't the material's own. Where a molecule has no bound empty level, its LUMO is a state of its box. The dipole is the whole cell's, and is positive where its positive end is on top. Lists of vibrations hold the other atoms still, and so can give a smaller imaginary one. Positions are those of the molecule and the atoms that hold it, with the vacuum along +z."}, "known_errors": ["This method's transition states missed our check against measurements: r²SCAN+rVV10 put 18 of 19, mostly of small molecules on silicon and metals, lower against the gas than experiments do, and was off by 0.38 eV on average (76% of their mean size, or 3.7 decades in a rate at 250 °C), and rev-vdW-DF2 by 0.30 eV (59%). A second check judged r²SCAN+rVV10's mean errors by pass marks that we fixed beforehand. Its measurements are mostly of small molecules, and its desorptions mostly of weakly bound ones, near 200 K. The 55 free-energy barriers to desorption from metals were 22% off, mostly too high, which passes, but is no better than guessing one value for all (rev-vdW-DF2 was 30% off, mostly too low, and misses). Without Au and Ag r²SCAN+rVV10's error is 32%, which would miss. The 31 on bare oxides and graphite were 18% off, which passes (rev-vdW-DF2 was 29% off, and misses). The 20 prefactors of desorption were 1.5 decades off, mostly too high, which only just passes, but is no better than guessing one value for all. The 16 free-energy barriers to a first reaction on metals were 26% off, mostly too low, which misses (rev-vdW-DF2 was 26% off, mostly too low, and misses). The 14 free-energy barriers to a layer's decomposition on metals were 51% off, mostly too high, which misses, and is no better than guessing one value for all (rev-vdW-DF2 was 50% off, and misses). The worst was four times too high, in a perfect layer that left its fragments no free site, and 3 more layers gave no value. The 10 chances that a precursor reacts at a collision were 4.2 decades off, too high in 8, which misses, and is no better than guessing one value for all (rev-vdW-DF2 was 4.0 decades off, too high in 8, and misses). About half of those references are our estimates from the dose that saturates a face, whereas the calculation is for its best site. The 12 chances that H₂ or CH₄ reacts at a collision with a metal were 1.6 decades off, too high in 12, which passes (rev-vdW-DF2 was 1.0 decades off, too high in 10, and passes). The 43 full layers' densities were 27% off, which misses. On metals the outcome was right for 42 of 43 molecules that react on heating, and 18 of 27 that leave whole, which misses. Another 5 of its slowest cases hadn't ended. No rate was checked for a precursor of Mo, Ru or Hf, on a native oxide, or for any precursor on a layer.", "In r²SCAN+rVV10, 39 bound states moved by 0.02 eV on average (1% of the binding), and by 0.2 eV at most. The tops of 34 fastest reactions moved by 0.11 eV (11% of the barrier): four were lower by 0.1 to 0.5 eV, and three were higher, the worst by 0.8 and 1.2 eV. Once a slower reaction's top fell by 0.5 eV, which made it the fastest. Both searches share their potentials and their rules for sites, so they can miss the same path.", "Outside the rates, energies are electronic ones, extrapolated to no smearing, with no zero-point, thermal or entropy terms and no spin–orbit coupling. They hold for this slab and coverage, and the slab's size wasn't varied for this case.", "The face is one ideal slab, without steps, defects or impurities other than any that its description names, and it carries one such molecule in each cell.", "These are calculated steps on ideal slabs, and no forecast of whether or where a film grows, even where the methods agree. A rule that we built on such steps called 22 of 50 published cases of selective deposition rightly (44%), where always saying “no selectivity” gets 25.", "The Si₃N₄ slab isn't in its lowest form. The values here count from the slab as it was prepared, unless they say otherwise."], "doubts": ["This is one patch of 1.2 nm² of one glass, whose sites differ from each other and from other patches'. Its top has tetrahedra that share an edge, which may be unusually reactive."], "binding": {"value": {"quantity": "adsorption energy, which is negative where it binds. With its sign turned it's the barrier to desorption, if none lies in the way of adsorption", "eV": {"r²SCAN+rVV10": -0.09, "HSE06-D3(BJ)": -0.11, "optB88-vdW": -0.12, "rev-vdW-DF2": -0.1, "ωB97M-V": -0.12}, "agreement": "The slab's 5 methods with dispersion agree on the sign, and span 0.03 eV, about a value near zero."}, "held_by": "no bond or hydrogen bond, going by distances", "shortest_distances_Å": {"its H to the face's Mo": 3.37}, "states": {"the surface alone": {"bonded_neighbours_Å": {"Mo210": "N215 1.75, N229 1.76, N240 1.96, N199 1.99", "N240": "C241 1.45, C239 1.45, Mo210 1.96"}, "bader_charges_e": {"Mo210": 2.29, "N240": -1.18}, "gap_eV": {"r²SCAN+rVV10": 3.15, "HSE06-D3(BJ)": 4.1}, "band_edges_from_the_vacuum_eV": {"r²SCAN+rVV10": {"highest_filled": -4.51, "lowest_empty": -1.36}, "HSE06-D3(BJ)": {"highest_filled": -5.13, "lowest_empty": -1.03}}, "dipole_e_Å": 1.0}, "the free molecule": {"bonded_neighbours_Å": {"H248": "H249 0.74", "H249": "H248 0.74"}, "bader_charges_e": {"H248": 0.0, "H249": 0.0}, "homo_lumo_gap_eV": {"r²SCAN+rVV10": 10.91, "HSE06-D3(BJ)": 11.49}}, "the bound molecule": {"bonded_neighbours_Å": {"Mo210": "N215 1.75, N229 1.76, N240 1.96, N199 1.98", "N240": "C241 1.45, C239 1.45, Mo210 1.96", "H248": "H249 0.74", "H249": "H248 0.74"}, "bader_charges_e": {"Mo210": 2.29, "N240": -1.18, "H248": -0.02, "H249": 0.02, "sum over the atoms from the gas": -0.01}, "gap_eV": {"r²SCAN+rVV10": 3.2, "HSE06-D3(BJ)": 4.14}, "dipole_e_Å": 0.99}}, "vibrations": {"method": "r²SCAN+rVV10, harmonic, with imaginary wavenumbers written as negative", "moving_atoms": "H2", "zero_point_energy_less_the_reactants_eV": 0.06, "wavenumbers_per_cm": [4366, 281, 275, 181, 153, 83]}, "positions_Å": "N199 6.82 2.23 13.94; Mo210 6.92 2.54 15.90; N215 6.03 1.21 16.59; N229 6.30 4.15 16.25; C239 9.40 1.23 17.03; N240 8.76 2.44 16.56; C241 9.64 3.59 16.62; H248 8.08 2.71 19.84; H249 7.90 2.71 19.12"}, "reactions": [{"sort": "transfer of its hydrogen to the fragment's NMe₂", "equation": "Mo(NtBu)₂(NMe₂)* + H₂ → MoH(NtBu)₂* + HNMe₂", "reacting_bonds": {"where_the_path's_search_began": "at the grafted Mo, with the molecule's hydrogen going straight to the NMe₂", "bonds_to_form": ["H249–N240", "Mo210–H248"], "bonds_to_break": ["H248–H249"], "bonds_free_to_break_or_stay": ["Mo210–N240"]}, "outcome": "One saddle was found on the path.", "reference": "Its energies count from another form of the surface, 0.02 eV below the prepared one in r²SCAN+rVV10, unlike the binding's. A barrier from the bound molecule, and the rates, take each state from its own form of the surface, and the plain difference of the two states' energies is 0.02 eV smaller.", "values": [{"quantity": "barrier, from the bound molecule to the highest saddle", "eV": {"r²SCAN+rVV10": 1.33, "HSE06-D3(BJ)": 1.38, "optB88-vdW": 1.47, "rev-vdW-DF2": 1.42, "ωB97M-V": 1.5}, "agreement": "The slab's 5 methods with dispersion span 0.17 eV, or 13% of r²SCAN+rVV10's value."}, {"quantity": "energy of the highest saddle, from the reactants apart", "eV": {"r²SCAN+rVV10": 1.24, "HSE06-D3(BJ)": 1.27, "optB88-vdW": 1.35, "rev-vdW-DF2": 1.32, "ωB97M-V": 1.38}, "agreement": "The slab's 5 methods with dispersion agree on the sign, and span 0.14 eV, or 11% of r²SCAN+rVV10's value."}, {"quantity": "reaction energy with all the products on the surface, from the reactants apart", "eV": {"r²SCAN+rVV10": 0.14, "HSE06-D3(BJ)": 0.09, "optB88-vdW": 0.34, "rev-vdW-DF2": 0.33, "ωB97M-V": -0.05}, "agreement": "The slab's 5 methods with dispersion disagree on the sign, and span 0.39 eV, or 279% of r²SCAN+rVV10's value."}, {"quantity": "reaction energy with the by-product in the gas, from the reactants apart", "eV": {"r²SCAN+rVV10": 0.75, "HSE06-D3(BJ)": 0.65, "optB88-vdW": 0.89, "rev-vdW-DF2": 0.77, "ωB97M-V": 0.57}, "agreement": "The slab's 5 methods with dispersion agree on the sign, and span 0.32 eV, or 43% of r²SCAN+rVV10's value."}, {"quantity": "desorption energy of the by-product, which includes the surface's relaxation afterwards, with no barrier searched for", "eV": {"r²SCAN+rVV10": 0.61, "HSE06-D3(BJ)": 0.56, "optB88-vdW": 0.55, "rev-vdW-DF2": 0.44, "ωB97M-V": 0.62}, "agreement": "The slab's 5 methods with dispersion agree on the sign, and span 0.18 eV, or 30% of r²SCAN+rVV10's value."}], "states": [{"state": "the path's start", "is": "a minimum", "energy_eV": -0.06, "lengths_Å": {"H249–N240": 2.73, "Mo210–H248": 4.1, "H248–H249": 0.74, "Mo210–N240": 1.96}, "bonded_neighbours_Å": {"Mo210": "N215 1.74, N229 1.77, N240 1.96, N199 1.98", "N240": "C239 1.45, C241 1.45, Mo210 1.96", "H248": "H249 0.74", "H249": "H248 0.74"}, "bader_charges_e": {"Mo210": 2.29, "N240": -1.18, "H248": -0.02, "H249": 0.02, "sum over the atoms from the gas": -0.01}, "gap_eV": {"r²SCAN+rVV10": 3.09, "HSE06-D3(BJ)": 4.04}, "dipole_e_Å": 1.01}, {"state": "the saddle", "is": "a saddle", "energy_eV": 1.24, "lengths_Å": {"H249–N240": 1.41, "Mo210–H248": 2.0, "H248–H249": 0.95, "Mo210–N240": 2.16}, "angles_deg": {"H248–H249–N240": 150, "Mo210–N240–H249": 64, "H249–H248–Mo210": 76, "N240–Mo210–H248": 67}, "imaginary_wavenumber_per_cm": 1132, "bonded_neighbours_Å": {"Mo210": "N215 1.74, N229 1.76, N199 2.00, N240 2.16, H248 2.00, H249 2.00", "N240": "C239 1.44, C241 1.45, Mo210 2.16", "H248": "H249 0.95, Mo210 2.00", "H249": "H248 0.95, Mo210 2.00"}, "bader_charges_e": {"Mo210": 2.26, "N240": -1.19, "H248": -0.33, "H249": 0.28}, "gap_eV": {"r²SCAN+rVV10": 2.58, "HSE06-D3(BJ)": 3.55}, "dipole_e_Å": 0.95}, {"state": "the path's end", "is": "a minimum", "energy_eV": 0.14, "lengths_Å": {"H249–N240": 1.01, "Mo210–H248": 1.74, "H248–H249": 2.08, "Mo210–N240": 2.3}, "bonded_neighbours_Å": {"Mo210": "N215 1.74, N229 1.76, N199 2.07, N240 2.30, H248 1.74", "N240": "H249 1.01, C239 1.46, C241 1.47, Mo210 2.30", "H248": "Mo210 1.74", "H249": "N240 1.01"}, "bader_charges_e": {"Mo210": 2.14, "N240": -1.09, "H248": -0.38, "H249": 0.39}, "gap_eV": {"r²SCAN+rVV10": 3.09, "HSE06-D3(BJ)": 4.06}, "dipole_e_Å": 1.06}, {"state": "the surface after the step", "is": "a minimum", "lengths_Å": {"Mo210–H248": 1.72}, "bonded_neighbours_Å": {"Mo210": "H248 1.72, N215 1.74, N229 1.76, N199 1.95", "H248": "Mo210 1.72"}, "bader_charges_e": {"Mo210": 2.12, "H248": -0.37}, "gap_eV": {"r²SCAN+rVV10": 2.51, "HSE06-D3(BJ)": 3.5}, "band_edges_from_the_vacuum_eV": {"r²SCAN+rVV10": {"highest_filled": -4.64, "lowest_empty": -2.13}, "HSE06-D3(BJ)": {"highest_filled": -5.26, "lowest_empty": -1.76}}, "dipole_e_Å": 0.82}, {"state": "the leaving gas", "is": "a molecule of C₂H₇N", "lengths_Å": {"H249–N240": 1.01}, "bonded_neighbours_Å": {"N240": "H249 1.01, C239 1.45, C241 1.45", "H249": "N240 1.01"}, "bader_charges_e": {"N240": -1.03, "H249": 0.34}, "homo_lumo_gap_eV": {"r²SCAN+rVV10": 5.14, "HSE06-D3(BJ)": 5.59}}], "vibrations_at_its_top": {"method": "r²SCAN+rVV10, harmonic, with imaginary wavenumbers written as negative", "moving_atoms": "C2H8N", "zero_point_energy_less_the_reactants_eV": 0.12, "wavenumbers_per_cm": [3074, 3051, 2999, 2975, 2944, 2927, 1969, 1668, 1511, 1494, 1476, 1466, 1453, 1430, 1362, 1257, 1181, 1159, 1100, 1086, 941, 841, 596, 483, 301, 254, 243, 212, 183, 110, 83, 59, -1121]}, "positions_Å": {"the saddle": "N199 6.88 2.24 14.00; Mo210 6.48 2.45 15.94; N215 5.90 0.85 16.33; N229 5.34 3.78 16.12; C239 9.08 4.10 15.89; N240 8.50 2.94 16.53; C241 9.41 1.84 16.72; H242 9.43 3.88 14.87; H243 8.34 4.90 15.83; H244 9.94 4.47 16.47; H245 9.71 1.36 15.78; H246 8.95 1.08 17.36; H247 10.33 2.19 17.22; H248 6.71 2.63 17.92; H249 7.54 2.92 17.57", "the surface after the step": "N199 6.93 2.22 13.98; Mo210 6.47 2.52 15.85; N215 5.94 1.03 16.55; N229 5.42 3.90 16.15; H248 7.84 2.90 16.82"}}, {"sort": "transfer of its hydrogen to the fragment's NtBu", "equation": "Mo(NtBu)₂(NMe₂)* + H₂ → MoH(NtBu)(NHtBu)(NMe₂)*", "reacting_bonds": {"where_the_path's_search_began": "at the grafted Mo, with the molecule's hydrogen going straight to the NtBu", "bonds_to_form": ["H249–N229", "Mo210–H248"], "bonds_to_break": ["H248–H249"]}, "outcome": "One saddle was found on the path.", "values": [{"quantity": "barrier, from the bound molecule to the highest saddle", "eV": {"r²SCAN+rVV10": 1.23, "HSE06-D3(BJ)": 1.26, "optB88-vdW": 1.37, "rev-vdW-DF2": 1.29, "ωB97M-V": 1.43}, "agreement": "The slab's 5 methods with dispersion span 0.20 eV, or 16% of r²SCAN+rVV10's value."}, {"quantity": "energy of the highest saddle, from the reactants apart", "eV": {"r²SCAN+rVV10": 1.13, "HSE06-D3(BJ)": 1.16, "optB88-vdW": 1.25, "rev-vdW-DF2": 1.19, "ωB97M-V": 1.31}, "agreement": "The slab's 5 methods with dispersion agree on the sign, and span 0.18 eV, or 16% of r²SCAN+rVV10's value."}, {"quantity": "reaction energy with all the products on the surface, from the reactants apart", "eV": {"r²SCAN+rVV10": 0.21, "HSE06-D3(BJ)": 0.19, "optB88-vdW": 0.35, "rev-vdW-DF2": 0.32, "ωB97M-V": 0.19}, "agreement": "The slab's 5 methods with dispersion agree on the sign, and span 0.16 eV, or 76% of r²SCAN+rVV10's value."}], "states": [{"state": "the saddle", "is": "a saddle", "energy_eV": 1.13, "lengths_Å": {"H249–N229": 1.31, "Mo210–H248": 2.07, "H248–H249": 1.07}, "angles_deg": {"H248–H249–N229": 144, "H249–H248–Mo210": 69}, "imaginary_wavenumber_per_cm": 1403, "bonded_neighbours_Å": {"Mo210": "N215 1.74, N229 1.83, N240 1.97, N199 2.00, H249 1.96, H248 2.07", "N229": "H249 1.31, C226 1.44, Mo210 1.83", "H248": "Mo210 2.07", "H249": "N229 1.31, Mo210 1.96"}, "bader_charges_e": {"Mo210": 2.31, "N229": -1.21, "H248": -0.41, "H249": 0.32, "sum over the atoms from the gas": -0.1}, "gap_eV": {"r²SCAN+rVV10": 2.78, "HSE06-D3(BJ)": 3.75}, "dipole_e_Å": 0.99}, {"state": "the path's end", "is": "a minimum", "energy_eV": 0.21, "lengths_Å": {"H249–N229": 1.02, "Mo210–H248": 1.81, "H248–H249": 2.05}, "bonded_neighbours_Å": {"Mo210": "N215 1.77, N240 1.94, N229 1.95, N199 1.99, H248 1.81", "N229": "H249 1.02, C226 1.47, Mo210 1.95", "H248": "Mo210 1.81", "H249": "N229 1.02"}, "bader_charges_e": {"Mo210": 2.27, "N229": -1.2, "H248": -0.46, "H249": 0.42, "sum over the atoms from the gas": -0.04}, "gap_eV": {"r²SCAN+rVV10": 2.55, "HSE06-D3(BJ)": 3.51}, "dipole_e_Å": 1.06}]}], "rates": {"about": "Rates are by transition-state theory, from each named method's energies on r²SCAN+rVV10's structures, with a value for each temperature. The spread is the range of the methods' logarithms. rev-vdW-DF2 and optB88-vdW are close kin, so their agreement shows little. Gases are ideal, with their translation, rigid rotation, symmetry number and spin. Calculated vibrations are r²SCAN+rVV10's harmonic ones, of the whole molecule and of the surface's light atoms that it engages. A small imaginary one counts as real, and any under 50 cm⁻¹ is raised to that. Estimated vibrations come from a rule of ours, which turns a gas's rigid motions into soft vibrations and is fitted to calculated ones, so their prefactors are only typical ones. On 919 calculated states, most of them outside that fit, it misses the free energy's thermal part by 12% on average (about 13-fold in a rate at 280 °C), and by far more with bulky ligands, so it's shifted to match a like calculated state where there is one. Where H₂ meets a precursor's fragment, the estimate for a top or an added product is instead the median of the like calculated ones, which misses those by 7% on average. Every site is taken to cover 0.2 nm², to match the calculated one, to ignore its neighbours and to trap each molecule that strikes it while it's empty. Desorption follows from that by detailed balance. “At once” marks a constant over kT/h, about 10¹³ s⁻¹, where this theory fails and no spread is given. A reaction's rate is how fast an unreacted site is converted for good, if that were its only reaction. A product can fall back until its by-product leaves, or until a further step uses it up, which is assumed to take a second. Only the time that a site spends unreacted is counted, so a rate can exceed that step's. The rate includes the wait for a molecule, so it can't exceed the collisions, and methods that all reach that limit may still differ on the barrier. Tunnelling, other conformers and a weakly bound molecule's free gliding are left out, so the spread isn't the whole error. These are single steps on an ideal face, and not rates of growth.", "celsius": [150, 250, 350, 450], "gas_pressure_Pa": 10, "log10_collisions_with_a_site_per_second": [5.3, 5.2, 5.2, 5.1], "the_whole_molecule": {"vibrations": "calculated", "entropy_of_adsorption_J_per_mol_K_at_250_C_and_1_bar": -75, "desorption": {"log10_prefactor_per_second_at_250_C": 12.9, "arrhenius_activation_energy_eV_at_250_C": {"r²SCAN+rVV10": 0.0, "rev-vdW-DF2": 0.0, "optB88-vdW": 0.02, "HSE06-D3(BJ)": 0.02, "ωB97M-V": 0.02}, "log10_rate_constant_per_second": {"r²SCAN+rVV10": [12.9, 12.9, 12.9, 12.9], "rev-vdW-DF2": [12.9, 12.9, 12.9, 12.8], "optB88-vdW": [12.6, 12.7, 12.7, 12.7], "HSE06-D3(BJ)": [12.7, 12.8, 12.8, 12.8], "ωB97M-V": [12.6, 12.7, 12.7, 12.7], "spread": [0.3, 0.2, 0.2, 0.2]}}, "log10_share_of_sites_taken_if_it_did_not_react": {"r²SCAN+rVV10": [-7.6, -7.7, -7.7, -7.7], "rev-vdW-DF2": [-7.6, -7.7, -7.7, -7.7], "optB88-vdW": [-7.3, -7.5, -7.5, -7.6], "HSE06-D3(BJ)": [-7.4, -7.5, -7.6, -7.6], "ωB97M-V": [-7.4, -7.5, -7.5, -7.6], "spread": [0.3, 0.2, 0.2, 0.1]}}, "reactions": [{"equation": "Mo(NtBu)₂(NMe₂)* + H₂ → MoH(NtBu)₂* + HNMe₂", "vibrations": "calculated", "over_its_transition_state_from_the_bound_molecule": {"log10_prefactor_per_second_at_250_C": 10.1, "arrhenius_activation_energy_eV_at_250_C": {"r²SCAN+rVV10": 1.31, "rev-vdW-DF2": 1.39, "optB88-vdW": 1.44, "HSE06-D3(BJ)": 1.35, "ωB97M-V": 1.47}, "log10_rate_constant_per_second": {"r²SCAN+rVV10": [-5.5, -2.5, -0.5, 1.0], "rev-vdW-DF2": [-6.5, -3.3, -1.1, 0.4], "optB88-vdW": [-7.1, -3.8, -1.6, 0.0], "HSE06-D3(BJ)": [-6.0, -2.9, -0.8, 0.7], "ωB97M-V": [-7.4, -4.1, -1.8, -0.2], "spread": [1.9, 1.6, 1.3, 1.2]}}, "log10_reverse_rate_constant_per_second": {"r²SCAN+rVV10": [2.7, 4.8, 6.2, 7.3], "rev-vdW-DF2": [3.9, 5.8, 7.1, 8.0], "optB88-vdW": [3.7, 5.6, 7.0, 7.9], "HSE06-D3(BJ)": [1.8, 4.1, 5.6, 6.8], "ωB97M-V": [-1.3, 1.6, 3.6, 5.0], "spread": [5.2, 4.2, 3.5, 3.0]}, "desorption_of_its_by_product": {"log10_rate_constant_per_second": {"r²SCAN+rVV10": [12.3, "at once", "at once", "at once"], "rev-vdW-DF2": ["at once", "at once", "at once", "at once"], "optB88-vdW": ["at once", "at once", "at once", "at once"], "HSE06-D3(BJ)": [12.9, "at once", "at once", "at once"], "ωB97M-V": [12.3, "at once", "at once", "at once"]}}, "log10_chance_that_a_colliding_molecule_reacts_before_it_leaves": {"r²SCAN+rVV10": [-18.3, -15.4, -13.4, -11.9], "rev-vdW-DF2": [-19.3, -16.2, -14.0, -12.5], "optB88-vdW": [-19.7, -16.5, -14.3, -12.7], "HSE06-D3(BJ)": [-18.7, -15.7, -13.6, -12.1], "ωB97M-V": [-20.1, -16.8, -14.5, -12.9], "spread": [1.8, 1.4, 1.1, 1.0]}, "log10_rate_per_site_per_second_if_it_were_the_only_reaction": {"r²SCAN+rVV10": [-13.1, -10.2, -8.2, -6.7], "rev-vdW-DF2": [-14.1, -11.0, -8.8, -7.3], "optB88-vdW": [-14.4, -11.3, -9.1, -7.5], "HSE06-D3(BJ)": [-13.4, -10.4, -8.4, -7.0], "ωB97M-V": [-14.8, -11.5, -9.3, -7.8], "spread": [1.7, 1.3, 1.1, 1.1]}}, {"equation": "Mo(NtBu)₂(NMe₂)* + H₂ → MoH(NtBu)(NHtBu)(NMe₂)*", "note": "By r²SCAN+rVV10 at 150 °C its product mostly falls back, so its rate rests on the assumed further step, and would be higher if that is quicker.", "vibrations": "calculated and estimated", "over_its_transition_state_from_the_bound_molecule": {"log10_prefactor_per_second_at_250_C": 10.4, "log10_rate_constant_per_second": {"r²SCAN+rVV10": [-3.7, -1.0, 0.8, 2.1], "rev-vdW-DF2": [-4.4, -1.6, 0.3, 1.7], "optB88-vdW": [-5.4, -2.4, -0.3, 1.1], "HSE06-D3(BJ)": [-4.1, -1.3, 0.5, 1.9], "ωB97M-V": [-6.1, -2.9, -0.8, 0.7], "spread": [2.4, 1.9, 1.6, 1.4]}}, "log10_rate_per_site_per_second_if_it_were_the_only_reaction": {"r²SCAN+rVV10": [-14.8, -14.0, -13.4, -13.1], "rev-vdW-DF2": [-16.1, -15.1, -14.3, -13.8], "optB88-vdW": [-16.4, -15.3, -14.5, -14.0], "HSE06-D3(BJ)": [-14.5, -13.8, -13.3, -12.9], "ωB97M-V": [-14.5, -13.8, -13.2, -12.9], "spread": [1.9, 1.5, 1.3, 1.1]}}]}, "notes_on_the_results": {"doubts": ["The fragment is taken as given. By r²SCAN+rVV10 at 250 °C and 10 Pa it forms at 10^-1.3 s⁻¹ for each site."]}, "run_times": ["r²SCAN+rVV10 relaxation, with the learned potential PET-MAD choosing the steps, 8 runs (239 to 249 atoms): 80 to 685 s each on 16 vCPUs (AMD EPYC, Intel Xeon).", "r²SCAN+rVV10 single point, with a search for lower electronic states, 14 runs (239 to 249 atoms): 183 to 701 s each on 16 vCPUs (AMD EPYC, Intel Xeon).", "r²SCAN+rVV10 relaxation of a molecule in the DFT code, with the learned potential PET-MAD choosing the steps, 2 runs (2 to 10 atoms): 15 to 17 s each on 8 vCPUs (AMD EPYC).", "r²SCAN+rVV10 single point of a molecule in the DFT code, with a search for lower electronic states, 2 runs (2 to 10 atoms): 15 to 115 s each on 8 vCPUs (AMD EPYC, Intel Xeon).", "search for the step's paths with the learned potential PET-MAD and D3(BJ), 2 runs (249 atoms): 3,178 to 3,890 s each on 16 vCPUs (Intel Xeon).", "first guesses at the step's saddles with the learned potential PET-MAD and D3(BJ), 2 runs (249 atoms): 735 to 833 s each on 16 vCPUs (Intel Xeon).", "searches for saddles and their ends with a learned potential, and not DFT, 6 runs (249 atoms): 20 to 171 s each on one shared H100.", "turning groups about their bonds, with no energies, 2 runs: 4 s each on 4 vCPUs (AMD EPYC).", "checks of the proposed structures with the learned potential PET-MAD and D3(BJ), 2 runs (249 atoms): 406 to 427 s each on 8 vCPUs (AMD EPYC).", "r²SCAN+rVV10 search for saddles and their ends in the DFT code, with the learned potential PET-MAD choosing the steps, 2 runs (249 atoms): 1,085 to 9,473 s each on 32 vCPUs (AMD EPYC, Intel Xeon).", "anneals by molecular dynamics, and relaxations with a learned potential, and not DFT, 2 runs (239 to 249 atoms): 26 to 43 s each on one shared H100.", "rev-vdW-DF2 single point of a molecule in the DFT code, with a search for lower electronic states, 2 runs (2 to 10 atoms): 9 to 15 s each on 8 vCPUs (AMD EPYC).", "optB88-vdW single point of a molecule in the DFT code, with a search for lower electronic states, 2 runs (2 to 10 atoms): 10 to 16 s each on 8 vCPUs (AMD EPYC).", "HSE06-D3(BJ) single point of a molecule in the DFT code, with a search for lower electronic states, 2 runs (2 to 10 atoms): 16 to 22 s each on 8 vCPUs (Intel Xeon).", "ωB97M-V single point of a molecule in the DFT code, with a search for lower electronic states, 2 runs (2 to 10 atoms): 22 to 44 s each on 8 vCPUs (AMD EPYC).", "rev-vdW-DF2 single point, with a search for lower electronic states, 2 runs (247 atoms): 99 to 113 s each on 16 vCPUs (AMD EPYC).", "optB88-vdW single point, with a search for lower electronic states, 2 runs (247 atoms): 72 to 98 s each on 16 vCPUs (AMD EPYC).", "HSE06-D3(BJ) single point, with a search for lower electronic states (247 atoms): 518 s on 16 vCPUs (AMD EPYC).", "a run of the DFT code that needed more memory, 2 runs (247 to 249 atoms): 1,615 to 1,748 s each on 16 vCPUs (AMD EPYC).", "ωB97M-V single point, with a search for lower electronic states (247 atoms): 1,194 s on 32 vCPUs (AMD EPYC).", "rev-vdW-DF2 single points on 3 structures in the DFT code, with a search for lower electronic states (249 atoms): 211 s on 16 vCPUs (AMD EPYC).", "optB88-vdW single points on 3 structures in the DFT code, with a search for lower electronic states (249 atoms): 354 s on 16 vCPUs (AMD EPYC).", "HSE06-D3(BJ) single points on 3 structures in the DFT code, with a search for lower electronic states (249 atoms): 2,327 s on 16 vCPUs (Intel Xeon).", "ωB97M-V single points on 3 structures in the DFT code, with a search for lower electronic states (249 atoms): 4,552 s on 32 vCPUs (AMD EPYC).", "HSE06-D3(BJ) single point, with a search for lower electronic states (247 atoms): 20 s on one H100.", "ωB97M-V single point, with a search for lower electronic states (247 atoms): 77 s on one H100.", "rev-vdW-DF2 single points on 4 structures in the DFT code, with a search for lower electronic states (249 atoms): 942 s on 16 vCPUs (Intel Xeon).", "optB88-vdW single points on 4 structures in the DFT code, with a search for lower electronic states (249 atoms): 1,350 s on 16 vCPUs (Intel Xeon).", "HSE06-D3(BJ) single points on 4 structures in the DFT code, with a search for lower electronic states (249 atoms): 81 s on one H100.", "ωB97M-V single points on 4 structures in the DFT code, with a search for lower electronic states (249 atoms): 294 s on one H100.", "r²SCAN+rVV10 force constants by finite differences in the DFT code, 10 runs (239 to 249 atoms): 118 to 2,203 s each on 16 vCPUs (AMD EPYC, Intel Xeon).", "r²SCAN+rVV10 force constants by finite differences in the DFT code, 2 runs (2 to 10 atoms): 29 to 184 s each on 8 vCPUs (AMD EPYC)."]}